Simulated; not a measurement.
{"fragment": "CO", "formula": "CO", "covered_by": "CO*, 6 in the cell, or 6.6 a nm²", "face": "CoAl(110)", "about": "Part of a network of reactions for the thermal atomic layer deposition of CoAl on itself. The slab was cut from the crystal at rev-vdW-DF2's lattice (a = 2.839 Å), and is 6.2 Å thick, with its lowest 50% of atoms held and Al and Co outermost. It's the face that NiAl and RhAl have lowest in rev-vdW-DF2, and its surface energy is 5% above that of CoAl's own lowest, (210), at the middle of the film's range of chemical potentials. In rev-vdW-DF2's tests of this slab with Cl, CO and an adatom, a finer k-mesh than the energies' moved an energy of adsorption by up to 0.02 eV (0.8%), a wider cell (where the site was the same) by 0.006 eV (0.3%), and more held layers by 0.04 eV (1.9%), where the percentages are of those energies' mean size. The clean slab has no moment in rev-vdW-DF2, but r²SCAN+rVV10 has a magnetic state that is 41 meV an atom lower, which isn't used.", "method": "Plane-wave PAW DFT in our DFT code. rev-vdW-DF2 made the structures and vibrations, from starts that learned potentials proposed, and r²SCAN+rVV10, optB88-vdW and RPBE are single points on those structures. optB88-vdW is close kin to rev-vdW-DF2, so their agreement shows little. RPBE has no dispersion, so it binds large fragments too weakly, to the slab and to each other. A star marks what is adsorbed. Energies are electronic, with no zero-point energy unless they say so. PET-MAD ran with D3 dispersion. The slab is Al32Co32, with its lowest 32 atoms held, in a cell of 0.91 nm² by 22.5 Å, with a dipole correction. Its k-mesh is 2×2 shifted for structures and 3×3 shifted for energies, which are extrapolated from a Gaussian smearing of 0.2 eV. Each energy had a search for lower electronic states. rev-vdW-DF2's also tested for a magnet, and the other methods have spin only where it found one. In a bond or a structure the slab's atoms are marked (s) and the layer's (l), and z is from the slab's highest atom under the layer alone. Atoms count as bonded within 1.22 times the sum of their covalent radii plus 0.1 Å, and hollows of different stacking aren't told apart. Wavenumbers are with the slab held still, so by the reduced mass the stretch of a bond to one of its atoms is too low, by up to about half where that atom is much the lighter. The layer is held still too, so the stretch of a heavy atom's bond to one of its light atoms can be several times too low. The layer's copies are spectators, and whatever the equation names is added to them. Every structure has that same count, which stay whole on the slab but are arranged anew, and its energy is taken against the layer alone, as its own search arranged it, which needn't be the lowest way. What is added can squeeze the spectators into the rest of a small cell, which can cost more than on a wide face at this coverage. Only a metal atom that is added, bare or in a complex, may bond to spectators, and not if one of its ligands is their like. Any other bond to one counts as another species, and so as another step. Whether such a layer would form, or last at a process's temperature, isn't tested here.", "the_layer_alone_in_rev-vdW-DF2": {"copies_by_their_bonds": {"C to 1 Co": 6}}, "known_errors": ["Against 9 binding energies of H, O and small molecules on Ru, Rh and Ir, derived from measurements, the mean absolute error was 0.33 eV (29% of the mean size) in rev-vdW-DF2, 0.49 (43%) in r²SCAN+rVV10, 0.33 (29%) in optB88-vdW and 0.29 (25%) in RPBE. In rev-vdW-DF2, all of them were too strong. RPBE's error is mostly that of NH₃ and two alkanes, which it binds too weakly or not at all. In rev-vdW-DF2, 7 differences between them of over 0.2 eV (0.61 on average) were 25% off, and 100% had the right sign. So rev-vdW-DF2 missed our pass mark (0.2 eV and 25%, with differences under 50% off and 85% right in sign). Trends between faces are barely tested. No measured case had a halogen, a precursor or a large ligand, or was on Mo or a compound.", "That check is of clean faces. Among spectators only two values were checked, water's binding among O on Ru and CO's barrier to burning among O on Rh (with 0.44 of a layer, against the measured 0.5), and the mean absolute error was 0.18 eV (20% of the mean size) in rev-vdW-DF2, 0.33 (37%) in r²SCAN+rVV10, 0.18 (21%) in optB88-vdW and 0.27 (30%) in RPBE. These are too few for a pass.", "A lower arrangement may exist. A fragment that is no step's reactant has seldom had such a start.", "Of 161 random states and tops on covered faces, a search twice as long from another seed found one lower by over 0.1 eV for 29 (18%), by 1.12 eV at most, and only a higher one for 25. It found one for 1 of the 2 that had none.", "In 14 random cases with no spin in the narrower cells, VASP's r²SCAN+rVV10 gave the saddles' heights over their two ends within 0.008 eV of this program's on average (1.0% of their mean size), and 0.04 eV at worst."], "search": "The learned potential PET-MAD relaxed 64 starts, and then 32 changes to the lowest. Another learned potential relaxed the lowest again. DFT relaxed 2 of the proposed structures.", "reaction": "CO(g) → CO*", "its_energy_eV": {"covered": {"rev-vdW-DF2": -1.71, "r²SCAN+rVV10": -1.98, "optB88-vdW": -1.66, "RPBE": -1.08, "range": "0.90 eV, 56% of their mean size (0.32 eV without RPBE)", "signs": "agree"}, "clean": {"rev-vdW-DF2": -2.3, "r²SCAN+rVV10": -2.53, "optB88-vdW": -2.23, "RPBE": -1.9}}, "rise_from_the_clean_face_eV": {"rev-vdW-DF2": 0.58, "r²SCAN+rVV10": 0.55, "optB88-vdW": 0.57, "RPBE": 0.82, "range": "0.27 eV, 43% of their mean size (0.03 eV without RPBE)", "signs": "agree"}, "in_rev-vdW-DF2": {"bonded": "C to 1 Co", "bonded_on_the_clean_face": "C to 1 Co", "bonds_to_the_slab_Å": {"C1–Co(s)": [1.75]}, "own_bonds_Å": {"C1–O2": 1.16}, "bader_charge_e": -0.29, "bader_charges_e": {"C1": 0.8, "O2": -1.09}, "work_function_eV": {"the_layer_alone": 5.87, "with_it": 5.93}, "wavenumbers_cm-1": "46 162 425 436 476 1971", "to_the_nearest_spectators_Å": ["C1–C(l) 2.86", "C1–C(l) 2.86", "C1–C(l) 4.01"], "structure_Å": "C1 0.00 0.00 1.73; O2 -0.01 0.01 2.89; Co(s) 0.01 0.00 -0.02; C(l) 1.75 2.26 1.71; C(l) -1.55 -2.40 1.71; C(l) 3.28 -2.32 1.73"}, "run_times": ["a search for a fragment's layers with the learned potential PET-MAD (92 atoms): 2,304 s on 16 vCPUs (AMD EPYC).", "anneals by molecular dynamics, and relaxations with a learned potential, and not DFT (76 atoms): 90 s on one shared H100.", "relaxations with a learned potential, and not DFT, 2 runs (76 to 78 atoms): 1 to 2 s each on one shared H100.", "rev-vdW-DF2 relaxation of a slab in our DFT code, 6 runs (76 to 78 atoms): 61 to 169 s each on 16 vCPUs (AMD EPYC, Intel Xeon).", "rev-vdW-DF2 single point on a slab in our DFT code, with a search for lower electronic states, 3 runs (76 to 78 atoms): 33 to 385 s each on 16 vCPUs (AMD EPYC).", "a search for a fragment's poses with the learned potential PET-MAD (66 atoms): 121 s on 16 vCPUs (AMD EPYC).", "a search for a fragment's poses among spectators with the learned potential PET-MAD (78 atoms): 264 s on 16 vCPUs (AMD EPYC).", "r²SCAN+rVV10 single point on a slab in our DFT code, with a search for lower electronic states, 2 runs (76 to 78 atoms): 97 to 458 s each on 16 vCPUs (AMD EPYC, Intel Xeon).", "optB88-vdW single point on a slab in our DFT code, with a search for lower electronic states, 2 runs (76 to 78 atoms): 46 to 66 s each on 16 vCPUs (AMD EPYC).", "RPBE single point on a slab in our DFT code, with a search for lower electronic states, 2 runs (76 to 78 atoms): 17 to 22 s each on 16 vCPUs (AMD EPYC).", "rev-vdW-DF2 force constants of an adsorbate by finite differences in our DFT code (78 atoms): 89 s on 16 vCPUs (AMD EPYC)."]}